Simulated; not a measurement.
{"formula": "Li2AgIBr2", "space_group": "Cmc2_1", "property": "effective masses", "method": {"name": "r²SCAN+rVV10 without spin–orbit coupling or phonons, as the bare bands' conductivity masses, averaged over each edge's carriers at 300 K", "program": "The DFT code and BoltzTraP2 26.3.1", "known_error": "We have no test on bands as narrow as its holes', whose masses depend strongly on the functional, and whose real carriers often hop as small polarons, while in our tests the electrons' masses of 12 semiconductors were 8% off HSE06's."}, "notes": ["A carrier's mass is the harmonic mean over directions.", "The distance to the next band is the least at one k-point, among the states within 0.1 eV of the edge.", "Spin–orbit coupling on its heavy atoms can change the masses markedly.", "Coordinates of k are in the reciprocal axes of the conventional cell.", "The remaining notes are on the crystal's structure and ground state.", "r²SCAN+rVV10 puts Cu's and Ag's filled d levels too high, so such a compound's gap is typically 1 to 2 eV too narrow, and can close.", "With spin–orbit coupling a gap in r²SCAN+rVV10 is usually too narrow, so it needn't be nearer the real one than the gap without."], "structure": {"cell": {"a": 13.04, "b": 7.384, "c": 6.951}, "sites": [["Li", "8b", 0.1809, 0.1513, 0], ["Ag", "4a", 0, 0.3226, 0.4736], ["I", "4a", 0, 0.307, 0.8804], ["Br", "8b", 0.1777, 0.161, 0.3605]], "relaxed_in": "r²SCAN+rVV10", "starting_structure": "a calculated one from the Alexandria database"}, "values": {"electron_mass_mₑ": 0.38, "electron_masses_by_direction_mₑ": {"along c": 0.35, "along b": 0.37, "along a": 0.41}, "electron_density_of_states_mass_mₑ": 0.37, "effective_density_of_conduction_states_at_300_K_per_cm3": 5.6e+18, "conduction_bottom_at": "Γ", "distance_to_the_next_conduction_band_eV": 0.96, "hole_mass_mₑ": 3.8, "hole_masses_by_direction_mₑ": {"along c": 1.4, "along b": 20, "along a": 23}, "hole_density_of_states_mass_mₑ": 14, "effective_density_of_valence_states_at_300_K_per_cm3": 1.4e+21, "valence_top_at": "near k = (1, 0, 0.3)", "distance_to_the_next_valence_band_eV": 0.0}, "ground_state": {"method": "r²SCAN+rVV10", "program": "dft", "energy_above_hull_meV_per_atom": 58, "magnetic_order": "none"}, "run_times": {"this_property": ["r²SCAN+rVV10 single point with band energies, 6 runs (12 atoms, 36 k-points): from 14 s (bands at 36 k-points) to 41 s (bands at 320 k-points) on 16 vCPUs (Intel Xeon), summing to 2.6 min.", "r²SCAN+rVV10 single point with band energies (12 atoms, 36 k-points, bands at 1 k-point): 23 s on 4 vCPUs (Intel Xeon).", "BoltzTraP2, band interpolation and Boltzmann transport (12 atoms, 7 bands, 712 irreducible k-points): 18 s on 4 vCPUs (AMD EPYC).", "Together these used 44 vCPU-minutes."]}}